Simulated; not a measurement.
{"formula": "La5Ir2Pt2", "space_group": "Cmce", "property": "Bader charges", "method": {"name": "r²SCAN, with Bader's analysis of the density", "program": "our DFT code", "known_error": "In our tests on over 100 crystals, our DFT code's and VASP's mean charges of an element differed by 0.01 e in the median, and by about 0.3 e at most, in perchlorates, where our DFT code's match a calculation with all the electrons."}, "notes": ["Sites are numbered by element in the order of the structure's list, and are given only where an element's atoms differ by 0.05 e or more.", "A Bader charge is not an oxidation state: in a salt it's usually smaller, and in an alloy it also counts how the atoms share the space.", "Our own script averages the atoms' charges, and gives any maximum of the density on a bond between two like atoms of a non-metal or metalloid to those atoms.", "Electrons between the atoms, as in an electride, count as an atom's unless the density has a maximum there.", "The values leave out spin–orbit coupling."], "values": {"mean_charges_e": {"La": 1.39, "Ir": -1.77, "Pt": -1.7}, "charges_of_unlike_sites_e": {"La1": 1.28, "La2": 1.42}, "mean_basin_volumes_Å3": {"La": 22.1, "Ir": 28.7, "Pt": 33.0}}, "structure": {"cell": {"a": 15.039, "b": 7.933, "c": 7.84}, "sites": [["La", "4a", 0, 0, 0], ["La", "16g", 0.134, 0.173, 0.3343], ["Ir", "8f", 0, 0.1304, 0.6292], ["Pt", "8d", 0.2037, 0, 0]], "relaxed_in": "r²SCAN", "starting_structure": "a calculated one from the Alexandria database"}, "ground_state": {"method": "r²SCAN", "program": "our DFT code", "energy_above_hull_meV_per_atom": 38, "magnetic_order": "none"}, "run_times": {"this_property": ["Our DFT code, r²SCAN single point with Bader charges (18 atoms, 200 k-points): 29 s on 16 vCPUs (Intel Xeon)."]}}